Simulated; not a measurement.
{"formula": "Ag2PtBr5", "space_group": "Cmcm", "property": "Bader charges", "method": {"name": "r²SCAN+rVV10, with Bader's analysis of the density", "program": "our DFT code", "known_error": "In our tests on over 100 crystals, our DFT code's and VASP's mean charges of an element differed by 0.01 e in the median, and by about 0.3 e at most, in perchlorates, where our DFT code's match a calculation with all the electrons."}, "notes": ["A Bader charge is not an oxidation state: in a salt it's usually smaller, and in an alloy it also counts how the atoms share the space.", "Our own script averages the atoms' charges, and gives any maximum of the density on a bond between two like atoms of a non-metal or metalloid to those atoms.", "Electrons between the atoms, as in an electride, count as an atom's unless the density has a maximum there.", "The values leave out spin–orbit coupling."], "caution": "The crystal's structure or ground state is in some doubt; see the notes after the results.", "structure": {"cell": {"a": 5.462, "b": 12.267, "c": 12.863}, "sites": [["Ag", "8f", 0, 0.1889, 0.0568], ["Pt", "4c", 0, 0.7934, 0.25], ["Br", "4c", 0, 0.2931, 0.25], ["Br", "8f", 0, 0.0631, 0.6175], ["Br", "8f", 0, 0.3487, 0.6124]], "relaxed_in": "r²SCAN+rVV10", "starting_structure": "a calculated one from the Alexandria database"}, "values": {"mean_charges_e": {"Ag": 0.51, "Pt": 0.53, "Br": -0.31}, "mean_basin_volumes_Å3": {"Ag": 20.2, "Pt": 17.4, "Br": 31.4}}, "ground_state": {"method": "r²SCAN+rVV10", "program": "our DFT code", "energy_above_hull_meV_per_atom": 53, "magnetic_order": "none"}, "notes_on_the_results": {"notes": ["The remaining notes are on the crystal's structure and ground state.", "The crystal's relaxation moved far from the starting structure.", "In our runs, under 1% of the halogen-rich crystals that began from a measured structure were metals without moments. So the real crystal may distort, split its valences or take moments, and have a gap, though HSE06 seldom opened one in such a metal's own structure."]}, "run_times": {"this_property": ["Our DFT code, r²SCAN+rVV10 single point with Bader charges (16 atoms, 192 k-points): 21 s on 16 vCPUs (Intel Xeon)."]}}